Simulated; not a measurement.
{"formula": "RbAlSi3O8", "space_group": "P-1", "property": "effective masses", "method": {"name": "r²SCAN without spin–orbit coupling or phonons, as the bare bands' conductivity masses, averaged over each edge's carriers at 300 K", "program": "The DFT code and BoltzTraP2 26.3.1", "known_error": "We have no test on bands as narrow as its holes', whose masses depend strongly on the functional, and whose real carriers often hop as small polarons, while in our tests the electrons' masses of 12 semiconductors were 8% off HSE06's."}, "notes": ["A carrier's mass is the harmonic mean over directions.", "The distance to the next band is the least at one k-point, among the states within 0.1 eV of the edge.", "Values are capped at 50 mₑ. A heavier mass is only rough, and the interpolation's noise can make it far too light.", "Coordinates of k are in the reciprocal axes of the conventional cell.", "The remaining notes are on the crystal's structure and ground state.", "The gap in r²SCAN is typically 20 to 30% too narrow, by our tests."], "values": {"electron_mass_mₑ": 0.5, "electron_masses_by_direction_mₑ": {"at 17° from the normal to the bc plane": 0.49, "across that direction": 0.5}, "electron_density_of_states_mass_mₑ": 0.49, "effective_density_of_conduction_states_at_300_K_per_cm3": 8.7e+18, "conduction_bottom_at": "Γ", "distance_to_the_next_conduction_band_eV": 2.4, "hole_mass_mₑ": 8.0, "hole_masses_by_direction_mₑ": {"at 7° from [111]": 3.4, "at 10° from [1−1−1]": 14, "at 10° from [01−1]": "over 50"}, "hole_density_of_states_mass_mₑ": 9.5, "effective_density_of_valence_states_at_300_K_per_cm3": 7.3e+20, "valence_top_at": "zone-boundary point k = (0.5, 0, −0.5)", "distance_to_the_next_valence_band_eV": 0.08}, "structure": {"cell": {"a": 7.274, "b": 7.732, "c": 7.993, "alpha": 111.41, "beta": 104.64, "gamma": 104.21}, "sites": [["Rb", "2i", 0.1417, 0.2958, 0.2873], ["Al", "2i", 0.2167, 0.8179, 0.2028], ["Si", "2i", 0.2323, 0.1976, 0.8262], ["Si", "2i", 0.3395, 0.6, 0.8445], ["Si", "2i", 0.35, 0.8351, 0.6036], ["O", "2i", 0.0177, 0.1509, 0.8514], ["O", "2i", 0.2192, 0.6628, 0.9826], ["O", "2i", 0.2385, 0.9898, 0.683], ["O", "2i", 0.2551, 0.7239, 0.3708], ["O", "2i", 0.2735, 0.3567, 0.7376], ["O", "2i", 0.2805, 0.6568, 0.6667], ["O", "2i", 0.406, 0.056, 0.3016], ["O", "2i", 0.4126, 0.2953, 0.0411]], "relaxed_in": "r²SCAN", "starting_structure": "a calculated one from the Materials Project"}, "ground_state": {"method": "r²SCAN", "program": "dft", "energy_above_hull_meV_per_atom": 0, "magnetic_order": "none"}, "notes_on_the_results": {"notes": ["Holes, whose edge lies at the zone-boundary point k = (0.5, 0, −0.5): 3.44 mₑ at 7° from [111], 14.4 at 10° from [1−1−1] and 75 at 10° from [01−1], with a harmonic mean of 8.03. Their density-of-states mass, with all bands and valleys, is 9.50 mₑ. At the edge's own wavevector, the next band lies 0.15 eV lower. Among the states within 0.1 eV of the edge, that vertical distance falls to about 0.08 eV."]}, "run_times": {"this_property": ["r²SCAN single point with band energies, 5 runs (26 atoms, 36 k-points): from 12 s (bands at 76 k-points) to 42 s (bands at 320 k-points) on 16 vCPUs, summing to 2.0 min.", "BoltzTraP2, band interpolation and Boltzmann transport (26 atoms, 6 bands, 529 irreducible k-points): 5 s on 4 vCPUs (AMD EPYC).", "Together these used 32 vCPU-minutes."]}}